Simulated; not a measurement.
{"formula": "MnPt2Ag", "space_group": "P4/mmm", "property": "electric field gradients and quadrupole couplings", "method": {"name": "r²SCAN", "program": "dft", "known_error": "These runs use the DFT code's usual PAW data, as the ground state did."}, "notes": ["The gradients are for atoms at rest. Vzz is the tensor's principal value of largest size. A coupling is the size of eQVzz/h, for the isotope's tabulated quadrupole moment Q (Stone, IAEA, INDC(NDS)-0833, 2021).", "Spin–orbit coupling is left out, which can move the gradients at and beside Pt. In our tests it moved some heavy elements' by next to nothing, and Bi's in Bi₂Se₃ by over half.", "We haven't compared a gradient at Pt with measurement, so the known error doesn't cover it.", "The remaining notes are on the crystal's structure and ground state.", "r²SCAN can give a metal moments that are too large, or that the real one lacks, and can choose the wrong order."], "caution": "Some of these results are doubtful; see the notes after them.", "structure": {"cell": {"a": 2.823, "c": 7.753}, "sites": [["Mn", "1a", 0, 0, 0], ["Pt", "2h", 0.5, 0.5, 0.2299], ["Ag", "1b", 0, 0, 0.5]], "relaxed_in": "r²SCAN", "starting_structure": "a calculated one from the Alexandria database"}, "values": {"sites": {"Mn": {"Vzz_1e21_V_per_m2": -2.28, "asymmetry": 0.14, "isotope": "55Mn", "quadrupole_coupling_size_MHz": 18.2, "highest_NQR_line_MHz": 5.43}, "Pt": {"Vzz_1e21_V_per_m2": 11.0, "asymmetry": 0.03, "Vzz_axis": "along c"}, "Ag": {"Vzz_1e21_V_per_m2": -2.95, "asymmetry": 0.23}}}, "ground_state": {"method": "r²SCAN", "program": "dft", "energy_above_hull_meV_per_atom": 41, "magnetic_order": "antiferromagnetic"}, "notes_on_the_results": {"notes": ["By Löwdin's projections in the DFT code, Pt's d orbitals hold 9.15 electrons, and dxy + dx²−y² − (dxz + dyz)/2 − dz² is −0.08, with z along the axis of Vzz. These counts move charge from anions to cations, so they compare only between sites with like neighbours, and to about 0.03 electron. A positive imbalance makes Vzz more positive, but uneven p orbitals, which aren't counted, often outweigh it.", "The gradient at Pt is what is left of large parts that cancel.", "At Mn and Ag, a coarser mesh of k-points may change the gradient by up to a quarter, or by 0.04 × 10²¹ V/m² where it is small.", "The gradients are those of the magnetic state, whose order, uneven filling of the orbitals or slight distortion can give a site a gradient or an asymmetry that the structure's symmetry forbids. Where it makes a site's atoms differ, the largest is given. Vzz runs from +10.3 to +11.0 at Pt. An NQR line leaves out the hyperfine field of that order, which would split it.", "The remaining notes are on the crystal's structure and ground state.", "A non-collinear magnetic order, of which none was calculated, is likely to be lower.", "In its magnetic order, a distortion shifts atoms by up to 0.03 Å, which is averaged out in the structure that is given."]}, "run_times": {"this_property": ["r²SCAN single point with electric field gradients (16 atoms, 768 k-points, spin-polarised): 2.9 min on 16 vCPUs (Intel Xeon).", "r²SCAN single point with electric field gradients on a coarser k-mesh as a check (16 atoms, 480 k-points, spin-polarised): 84 s on 16 vCPUs (Intel Xeon).", "r²SCAN single point (16 atoms, 480 k-points, spin-polarised): 67 s on 16 vCPUs (AMD EPYC).", "Together these used 86 vCPU-minutes."]}}